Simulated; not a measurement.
{"material": "WP₂ on AlN(0001)", "family": "contacts to nitride semiconductors", "design": {"semiconductor": "AlN", "face": "(0001)", "contact": "WP2"}, "name": "WP₂ on AlN(0001)", "semiconductor": "AlN", "semiconductor_face": "(0001)", "contact": "WP2", "contact_structure": "relaxed from COD 1537273", "contact_space_group": "Cmc2_1", "spin": "none, so any magnetic order is left out", "terminating_element": null, "segregated_element": null, "method": "Periodic cells of alternating semiconductor and contact, each with two interfaces and its own orientation of the contact, which takes the strain. The learned potential PET-MAD chose each cell's endings and arrangement. Our DFT code then relaxed all but the semiconductor's middle in r²SCAN (PAW, 480 eV). A barrier joins r²SCAN's Fermi level to the bulk's HSE06 band edges through the electrostatic potential in that middle, with spin–orbit coupling in the valence edge. It is the named face's, and the interface energy is the mean of that face's and the opposite one's. The interface energy is against the bulk semiconductor and the strained contact, whose strain energy is the learned potential's, at the chemical potentials given, which are in the middle of any range that is left free, and against the pure element for any added atoms. That with no reservoir has each cell at the potentials that favour it least, of those that the two crystals allow. A relaxation has settled once its forces are under 0.12 eV/Å and the next step promises under 0.03 eV, or once they are under 0.35 eV/Å and two steps have gained under 0.03 eV.", "check_against_measurements": {"summary": "This method failed its comparison with measurements on such contacts. Against published electron barriers of 13 contacts on GaN and AlN, it was 1.16 eV off (root mean square), though studies of n-type and p-type layers differ by more than that among themselves. Within one study, the difference between two contacts was 1.00 eV off, which is worse than the 0.42 eV of predicting none. AlGaN₂, BN, most compounds and interface energies are unchecked. That comparison came before the search was made to favour stoichiometric faces, and a rerun of most of its cases was still worse than predicting none. The calculated gaps of GaN and AlN are 3.15 and 5.61 eV, against a measured 3.43 (Liu et al., MRS Proceedings) and 6.02 (Physical Review B 82, 075208, 2010). So these values are this method's, and aren't known to be a real contact's.", "properties": {}}, "notes": ["with one cell, the barrier is that of the arrangement found, and another search could give a different one", "on this polar face the barrier is rough, as the potential's slope in the semiconductor's middle is followed in a straight line to the face", "every interface is clean and at 0 K; the search lets the outer 3 to 4 Å of each crystal mix, which for a reactive metal can take up most or all of the contact, as that may be only 11 Å thick", "the search is short and can miss the lowest arrangement, and the barriers have no image lowering or band bending", "the k-mesh is shifted to leave out the zone's centre, so states at a band's very edge aren't sampled; a negative barrier means that the Fermi level lies in the band, and its size is rough", "VASP supplied the band edges' small steps from the k-mesh to the true extrema, and the spin–orbit shift", "in choosing the cells, any more or less N than a stoichiometric face has was priced at whichever end of the semiconductor's range of chemical potentials favours it least", "the search could add or remove outer atoms, so the element that meets the contact needn't be the one that usually ends this face"], "electron_barrier_eV": 2.73, "hole_barrier_eV": 2.87, "hse06_band_gap_eV": 5.61, "interface_energy_J_per_m2": 2.25, "interface_energy_with_no_reservoir_J_per_m2": 2.4, "values_are": "means over the cells", "cells_without_a_result": 0, "barrier_standard_error_eV": 0.27, "barrier_standard_error_is": "from the 0.27 eV by which such a contact's cells usually scatter", "chemical_potentials_against_the_elements_eV": {"Al": -1.63, "N": -1.63, "W": -0.61, "P": -0.3}, "cells": [{"contact_face": "(001)", "contact_strains_percent": [-2.4, -3.7], "area_angstrom2": 66.8, "formula": "Al72N72P44W20", "electron_barrier_eV": 2.73, "hole_barrier_eV": 2.87, "interface_energy_J_per_m2": 2.25, "rough_electron_barrier_at_the_opposite_face_eV": 1.94, "k_mesh": [4, 4, 1], "largest_force_eV_per_angstrom": 0.066, "relaxation_settled": true, "thickest_mixed_layer_angstrom": 0.0, "contact_atoms": 64, "contact_atoms_over_3.6_angstrom_from_the_semiconductors": 42, "structure_from_the_learned_potential": {"lattice_angstrom": [[6.212, 0.0, 0.0], [0.0, 10.759, 0.0], [-1.548, 5.05, 36.715]], "species": ["P", "P", "P", "P", "P", "P", "P", "P", "W", "W", "W", "W", "P", "P", "P", "P", "N", "N", "N", "N", "N", "N", "N", "N", "Al", "Al", "Al", "Al", "Al", "Al", "Al", "Al", "N", "N", "N", "N", "N", "N", "N", "N", "Al", "Al", "Al", "Al", "Al", "Al", "Al", "Al", "N", "N", "N", "N", "N", "N", "N", "N", "Al", "Al", "Al", "Al", "Al", "Al", "Al", "Al", "N", "N", "N", "N", "N", "N", "N", "N", "Al", "Al", "Al", "Al", "Al", "Al", "Al", "Al", "N", "N", "N", "N", "N", "N", "N", "N", "Al", "Al", "Al", "Al", "Al", "Al", "Al", "Al", "N", "N", "N", "N", "N", "N", "N", "N", "Al", "Al", "Al", "Al", "Al", "Al", "Al", "Al", "N", "N", "N", "N", "N", "N", "N", "N", "Al", "Al", "Al", "Al", "Al", "Al", "Al", "Al", "N", "N", "N", "N", "N", "N", "N", "N", "Al", "Al", "Al", "Al", "Al", "Al", "Al", "Al", "N", "N", "N", "N", "N", "N", "N", "N", "Al", "Al", "Al", "Al", "Al", "Al", "Al", "Al", "P", "P", "P", "P", "P", "P", "P", "P", "W", "W", "W", "W", "P", "P", "P", "P", "P", "P", "P", "P", "W", "W", "W", "W", "P", "P", "P", "P", "P", "P", "P", "P", "W", "W", "W", "W", "P", "P", "P", "P", "P", "P", "P", "P", "W", "W", "W", "W"], "cartesian_positions_angstrom": [[1.163, 6.712, -14.392], [5.048, 6.713, -14.393], [3.106, 1.317, -14.406], [-0.002, 1.342, -14.389], [3.107, 4.118, -13.267], [6.212, 4.15, -13.229], [3.104, 9.348, -13.23], [-0.0, 9.293, -13.134], [1.552, 2.219, -12.717], [4.66, 2.22, -12.717], [4.502, 7.669, -12.238], [1.71, 7.67, -12.239], [-0.002, 0.418, -11.998], [3.104, 0.442, -12.004], [3.105, 5.807, -11.911], [0.0, 5.917, -11.89], [1.549, 2.667, -10.397], [4.662, 2.667, -10.397], [-0.0, 0.019, -10.31], [3.106, 0.017, -10.321], [6.212, 5.382, -10.245], [3.106, 5.338, -10.236], [4.674, 8.05, -10.162], [1.537, 8.05, -10.162], [4.664, 4.395, -9.705], [1.547, 4.394, -9.705], [-0.0, 1.866, -9.711], [3.106, 1.87, -9.715], [4.659, 9.845, -9.674], [1.552, 9.845, -9.675], [3.105, 7.183, -9.583], [-0.0, 7.201, -9.545], [4.662, 4.469, -7.821], [1.55, 4.469, -7.821], [6.212, 1.798, -7.82], [3.106, 1.799, -7.823], [4.658, 9.875, -7.806], [1.553, 9.875, -7.806], [3.105, 7.163, -7.731], [6.211, 7.166, -7.708], [-0.001, 0.016, -7.176], [1.552, 2.682, -7.18], [3.105, 0.017, -7.177], [4.659, 2.682, -7.18], [3.105, 5.359, -7.166], [6.211, 5.359, -7.158], [1.556, 8.077, -7.139], [4.654, 8.077, -7.138], [-0.0, 0.003, -5.294], [3.105, 0.004, -5.294], [1.553, 2.686, -5.294], [6.211, 5.368, -5.28], [4.658, 2.686, -5.294], [3.106, 5.369, -5.285], [1.554, 8.076, -5.267], [4.657, 8.076, -5.266], [4.658, 9.868, -4.668], [1.553, 9.868, -4.668], [6.211, 1.793, -4.673], [4.658, 4.477, -4.668], [3.105, 1.794, -4.672], [1.553, 4.477, -4.668], [6.211, 7.17, -4.67], [3.105, 7.169, -4.668], [4.659, 9.863, -2.781], [1.553, 9.863, -2.781], [6.212, 1.793, -2.781], [4.659, 4.483, -2.781], [3.106, 1.793, -2.781], [1.553, 4.483, -2.781], [6.212, 7.173, -2.781], [3.106, 7.173, -2.781], [0.0, 0.0, -2.193], [3.106, 0.0, -2.193], [1.553, 2.69, -2.193], [6.212, 5.38, -2.193], [4.659, 2.69, -2.193], [3.106, 5.38, -2.193], [1.553, 8.069, -2.193], [4.659, 8.069, -2.193], [0.0, 0.0, -0.294], [3.106, 0.0, -0.294], [1.553, 2.69, -0.294], [6.212, 5.38, -0.294], [4.659, 2.69, -0.294], [3.106, 5.38, -0.294], [1.553, 8.069, -0.294], [4.659, 8.069, -0.294], [4.659, 9.863, 0.294], [1.553, 9.863, 0.294], [6.212, 1.793, 0.294], [4.659, 4.483, 0.294], [3.106, 1.793, 0.294], [1.553, 4.483, 0.294], [6.212, 7.173, 0.294], [3.106, 7.173, 0.294], [4.659, 9.863, 2.193], [1.553, 9.863, 2.193], [6.212, 1.793, 2.193], [4.659, 4.483, 2.193], [3.106, 1.793, 2.193], [1.553, 4.483, 2.193], [6.212, 7.173, 2.193], [3.106, 7.173, 2.193], [0.0, 0.0, 2.781], [3.106, 0.0, 2.781], [1.553, 2.69, 2.781], [6.212, 5.38, 2.781], [4.659, 2.69, 2.781], [3.106, 5.38, 2.781], [1.553, 8.069, 2.781], [4.659, 8.069, 2.781], [0.0, 0.002, 4.691], [3.106, 0.002, 4.691], [1.553, 2.689, 4.697], [6.212, 5.382, 4.686], [4.659, 2.689, 4.697], [3.106, 5.382, 4.686], [1.553, 8.067, 4.686], [4.659, 8.067, 4.686], [4.659, 9.858, 5.254], [1.553, 9.857, 5.254], [6.212, 1.794, 5.271], [4.659, 4.489, 5.257], [3.106, 1.794, 5.271], [1.553, 4.489, 5.257], [6.212, 7.174, 5.266], [3.106, 7.174, 5.266], [1.554, 9.852, 7.16], [4.66, 9.852, 7.16], [4.66, 4.495, 7.166], [1.554, 4.495, 7.166], [3.107, 7.176, 7.183], [0.001, 7.176, 7.183], [3.106, 1.795, 7.207], [6.212, 1.795, 7.207], [3.106, 10.734, 7.719], [0.001, 10.734, 7.719], [4.66, 2.72, 7.739], [1.553, 2.72, 7.739], [4.66, 8.067, 7.754], [1.554, 8.067, 7.754], [3.107, 5.383, 7.744], [6.212, 5.383, 7.744], [3.106, 10.716, 9.635], [6.212, 10.716, 9.635], [3.106, 5.377, 9.656], [0.0, 5.377, 9.656], [4.659, 8.069, 9.686], [1.553, 8.069, 9.686], [4.659, 2.739, 9.681], [1.553, 2.738, 9.681], [3.106, 1.785, 10.107], [6.212, 1.785, 10.107], [1.552, 9.848, 10.261], [4.658, 9.848, 10.261], [3.106, 7.151, 10.283], [6.212, 7.151, 10.283], [4.658, 4.542, 10.305], [1.552, 4.542, 10.304], [1.555, 6.283, 12.26], [4.661, 6.284, 12.26], [3.112, 1.285, 12.377], [6.217, 1.285, 12.377], [1.557, 9.334, 12.753], [4.663, 9.334, 12.753], [6.219, 3.815, 12.858], [3.116, 3.815, 12.858], [3.109, 7.569, 13.566], [6.215, 7.569, 13.566], [1.559, 2.254, 13.903], [4.665, 2.251, 13.907], [6.216, 5.234, 14.595], [3.111, 5.234, 14.595], [1.56, 10.629, 14.557], [4.666, 10.626, 14.561], [4.661, 7.807, 15.526], [1.555, 7.806, 15.526], [6.219, 2.415, 15.762], [3.109, 2.414, 15.762], [4.664, 4.218, 16.255], [1.558, 4.219, 16.259], [6.22, 9.574, 16.201], [3.107, 9.574, 16.201], [4.663, 6.456, 17.196], [1.557, 6.46, 17.198], [6.225, 1.001, 17.335], [3.105, 1.001, 17.335], [4.664, 9.352, 18.143], [1.557, 9.367, 18.171], [6.22, 3.942, 18.169], [3.11, 3.942, 18.169], [4.664, 2.164, 18.822], [1.558, 2.154, 18.858], [6.218, 7.593, 18.746], [3.108, 7.593, 18.746], [4.665, 10.678, 19.854], [1.558, 10.704, 19.909], [6.209, 5.38, 19.73], [3.119, 5.38, 19.73], [4.662, 7.807, 20.71], [1.557, 7.795, 20.706], [6.18, 2.466, 20.791], [3.147, 2.466, 20.789], [4.663, 4.274, 21.196], [1.558, 4.234, 21.162], [6.202, 9.518, 21.445], [3.125, 9.519, 21.445]]}, "structure_relaxed_in_r2scan": {"lattice_angstrom": [[6.212, 0.0, 0.0], [0.0, 10.759, 0.0], [-1.55, 5.009, 36.663]], "species": ["P", "P", "P", "P", "P", "P", "P", "P", "W", "W", "W", "W", "P", "P", "P", "P", "N", "N", "N", "N", "N", "N", "N", "N", "Al", "Al", "Al", "Al", "Al", "Al", "Al", "Al", "N", "N", "N", "N", "N", "N", "N", "N", "Al", "Al", "Al", "Al", "Al", "Al", "Al", "Al", "N", "N", "N", "N", "N", "N", "N", "N", "Al", "Al", "Al", "Al", "Al", "Al", "Al", "Al", "N", "N", "N", "N", "N", "N", "N", "N", "Al", "Al", "Al", "Al", "Al", "Al", "Al", "Al", "N", "N", "N", "N", "N", "N", "N", "N", "Al", "Al", "Al", "Al", "Al", "Al", "Al", "Al", "N", "N", "N", "N", "N", "N", "N", "N", "Al", "Al", "Al", "Al", "Al", "Al", "Al", "Al", "N", "N", "N", "N", "N", "N", "N", "N", "Al", "Al", "Al", "Al", "Al", "Al", "Al", "Al", "N", "N", "N", "N", "N", "N", "N", "N", "Al", "Al", "Al", "Al", "Al", "Al", "Al", "Al", "N", "N", "N", "N", "N", "N", "N", "N", "Al", "Al", "Al", "Al", "Al", "Al", "Al", "Al", "P", "P", "P", "P", "P", "P", "P", "P", "W", "W", "W", "W", "P", "P", "P", "P", "P", "P", "P", "P", "W", "W", "W", "W", "P", "P", "P", "P", "P", "P", "P", "P", "W", "W", "W", "W", "P", "P", "P", "P", "P", "P", "P", "P", "W", "W", "W", "W"], "cartesian_positions_angstrom": [[1.155, 6.69, -14.423], [5.057, 6.69, -14.423], [3.106, 1.312, -14.457], [0.0, 1.324, -14.439], [3.106, 4.091, -13.263], [6.212, 4.105, -13.238], [3.106, 9.331, -13.221], [-0.0, 9.27, -13.215], [1.549, 2.223, -12.746], [4.663, 2.223, -12.746], [4.532, 7.639, -12.245], [1.68, 7.639, -12.245], [-0.0, 0.405, -12.008], [3.106, 0.433, -12.006], [3.106, 5.822, -11.929], [0.0, 5.864, -11.878], [1.55, 2.661, -10.306], [4.662, 2.661, -10.306], [-0.0, 0.022, -10.292], [3.106, 0.024, -10.296], [6.212, 5.37, -10.205], [3.106, 5.334, -10.23], [4.681, 8.065, -10.119], [1.531, 8.065, -10.119], [4.656, 4.397, -9.698], [1.555, 4.397, -9.698], [-0.0, 1.856, -9.695], [3.106, 1.861, -9.697], [4.661, 9.851, -9.685], [1.551, 9.851, -9.685], [3.106, 7.195, -9.626], [-0.0, 7.204, -9.552], [4.66, 4.475, -7.789], [1.552, 4.475, -7.789], [6.212, 1.794, -7.781], [3.106, 1.796, -7.783], [4.658, 9.881, -7.784], [1.554, 9.881, -7.784], [3.106, 7.16, -7.729], [6.212, 7.162, -7.689], [-0.0, 0.014, -7.173], [1.553, 2.684, -7.184], [3.106, 0.017, -7.174], [4.659, 2.684, -7.184], [3.106, 5.368, -7.17], [6.212, 5.362, -7.159], [1.56, 8.076, -7.162], [4.652, 8.076, -7.162], [-0.0, 0.002, -5.277], [3.106, 0.004, -5.277], [1.553, 2.689, -5.281], [6.212, 5.371, -5.266], [4.659, 2.689, -5.281], [3.106, 5.373, -5.272], [1.556, 8.078, -5.266], [4.656, 8.078, -5.266], [4.658, 9.866, -4.676], [1.554, 9.866, -4.676], [6.212, 1.795, -4.681], [4.658, 4.478, -4.676], [3.106, 1.795, -4.681], [1.554, 4.478, -4.676], [6.212, 7.174, -4.684], [3.106, 7.172, -4.681], [4.659, 9.863, -2.781], [1.553, 9.863, -2.781], [6.212, 1.793, -2.781], [4.659, 4.483, -2.781], [3.106, 1.793, -2.781], [1.553, 4.483, -2.781], [6.212, 7.173, -2.781], [3.106, 7.173, -2.781], [0.0, 0.0, -2.193], [3.106, 0.0, -2.193], [1.553, 2.69, -2.193], [6.212, 5.38, -2.193], [4.659, 2.69, -2.193], [3.106, 5.38, -2.193], [1.553, 8.069, -2.193], [4.659, 8.069, -2.193], [0.0, 0.0, -0.294], [3.106, 0.0, -0.294], [1.553, 2.69, -0.294], [6.212, 5.38, -0.294], [4.659, 2.69, -0.294], [3.106, 5.38, -0.294], [1.553, 8.069, -0.294], [4.659, 8.069, -0.294], [4.659, 9.863, 0.294], [1.553, 9.863, 0.294], [6.212, 1.793, 0.294], [4.659, 4.483, 0.294], [3.106, 1.793, 0.294], [1.553, 4.483, 0.294], [6.212, 7.173, 0.294], [3.106, 7.173, 0.294], [4.659, 9.863, 2.193], [1.553, 9.863, 2.193], [6.212, 1.793, 2.193], [4.659, 4.483, 2.193], [3.106, 1.793, 2.193], [1.553, 4.483, 2.193], [6.212, 7.173, 2.193], [3.106, 7.173, 2.193], [0.0, 0.0, 2.781], [3.106, 0.0, 2.781], [1.553, 2.69, 2.781], [6.212, 5.38, 2.781], [4.659, 2.69, 2.781], [3.106, 5.38, 2.781], [1.553, 8.069, 2.781], [4.659, 8.069, 2.781], [0.0, 0.009, 4.68], [3.106, 0.009, 4.68], [1.553, 2.692, 4.684], [6.212, 5.382, 4.676], [4.659, 2.691, 4.684], [3.106, 5.382, 4.676], [1.553, 8.07, 4.674], [4.659, 8.07, 4.674], [4.659, 9.862, 5.26], [1.553, 9.862, 5.261], [6.212, 1.8, 5.286], [4.659, 4.487, 5.273], [3.106, 1.8, 5.286], [1.553, 4.487, 5.273], [6.212, 7.174, 5.273], [3.106, 7.174, 5.273], [1.553, 9.86, 7.149], [4.659, 9.86, 7.148], [4.659, 4.489, 7.165], [1.553, 4.489, 7.165], [3.106, 7.177, 7.168], [0.0, 7.177, 7.168], [3.106, 1.803, 7.201], [6.212, 1.803, 7.201], [3.106, 10.745, 7.738], [0.0, 10.745, 7.738], [4.659, 2.719, 7.79], [1.553, 2.719, 7.791], [4.659, 8.072, 7.767], [1.553, 8.071, 7.768], [3.106, 5.385, 7.767], [6.212, 5.385, 7.767], [3.106, 10.731, 9.629], [6.212, 10.731, 9.629], [3.106, 5.372, 9.646], [0.0, 5.372, 9.646], [4.659, 8.081, 9.661], [1.553, 8.078, 9.664], [4.66, 2.732, 9.718], [1.554, 2.733, 9.718], [3.106, 1.785, 10.215], [6.212, 1.785, 10.215], [1.553, 9.848, 10.265], [4.659, 9.849, 10.264], [3.108, 7.156, 10.309], [6.21, 7.156, 10.309], [4.659, 4.552, 10.346], [1.553, 4.553, 10.345], [1.555, 6.286, 12.213], [4.661, 6.285, 12.211], [3.109, 0.99, 12.425], [6.214, 0.99, 12.425], [1.555, 9.31, 12.742], [4.661, 9.309, 12.741], [6.213, 3.865, 12.834], [3.11, 3.865, 12.834], [3.108, 7.57, 13.527], [6.214, 7.57, 13.527], [1.556, 2.246, 13.743], [4.662, 2.247, 13.743], [6.215, 5.226, 14.538], [3.108, 5.226, 14.538], [1.555, 10.6, 14.509], [4.661, 10.598, 14.513], [4.661, 7.764, 15.475], [1.555, 7.766, 15.476], [6.216, 2.355, 15.618], [3.107, 2.355, 15.618], [4.661, 4.128, 16.17], [1.556, 4.131, 16.171], [6.216, 9.519, 16.132], [3.106, 9.519, 16.132], [4.661, 6.385, 17.119], [1.555, 6.39, 17.12], [6.222, 0.964, 17.221], [3.101, 0.964, 17.221], [4.661, 9.293, 18.059], [1.555, 9.312, 18.088], [6.216, 3.885, 18.087], [3.107, 3.885, 18.087], [4.661, 2.115, 18.733], [1.556, 2.105, 18.764], [6.217, 7.539, 18.692], [3.106, 7.539, 18.692], [4.661, 10.616, 19.747], [1.555, 10.642, 19.813], [6.22, 5.311, 19.647], [3.103, 5.311, 19.647], [4.661, 7.741, 20.619], [1.555, 7.741, 20.609], [6.177, 2.446, 20.704], [3.146, 2.446, 20.704], [4.661, 4.205, 21.12], [1.556, 4.166, 21.113], [6.195, 9.45, 21.371], [3.127, 9.45, 21.37]]}}], "notes_on_the_results": {"notes": ["the search could add or remove atoms at the chemical potentials given, as if from a reservoir, and the interface energy includes what that gained; had the two crystals been their only source, with pure elements left over, the same cells would give 2.40 J/m², or less if those elements reacted in turn"]}, "run_times": ["structure search with the learned potential PET-MAD (208 atoms): 1,184 s on 16 vCPUs (AMD EPYC).", "r²SCAN relaxation in our DFT code (208 atoms): 696 s on 16 vCPUs (Intel Xeon).", "r²SCAN single point in our DFT code (208 atoms): 931 s on 16 vCPUs (Intel Xeon)."]}